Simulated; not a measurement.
{"material": "amorphous Ta₇₆Ga₁₃Nb₁₁ oxide", "family": "optical oxide films and glasses", "design": {"base": "Ta", "second": "Ga", "second_percent": 13, "third": "Nb", "third_percent": 11, "fourth": null, "fourth_percent": 0}, "nominal_atomic_percent": {"Ga": 3.86, "Nb": 3.26, "O": 70.33, "Ta": 22.55}, "method": "One cell of this glass, which learned potentials quenched from the melt and DFT then relaxed. One cell's values scatter about the glass's. Springs kept the hot anions from pairing. So fast a quench leaves more disorder than a real glass has, and the composition may really crystallise or unmix. VASP then calculated the cells in r²SCAN+rVV10 at one k-point, without spin. A cell counts as relaxed if no force is over 0.15 eV/Å. A learned potential proposes how the ions follow a strain or a field, and directions in which it slides are pinned. That can leave one cell's modulus a fifth too high. The moduli are Voigt's averages, an upper bound. Neighbours are counted within 1.32 times the cation's usual distance to its three nearest anions, and their means are over the cations. The mean bond length averages each kind of bond's median. The formation energy is from the elements' crystals and molecules, whose runs had their own cutoff and k-meshes, with no correction. The electrons' responses are plain r²SCAN's. The spectrum is of independent electrons on a finer mesh, with the empty bands raised by HSE06's shift. Tauc's line is fitted where α is 30,000 to 200,000 per cm, and no gap is given where it ends well below the cells' lowest transitions. The index is at 633 nm, from ε∞ in a finite field, with that spectrum's dispersion.", "check_against_measurements": {"summary": "Against measurements on dense films and bulk glasses of oxides and oxynitrides, this method's mean error, and its root-mean-square error in a change, were: density 1% low and 5% (45 cases); Young's modulus 18% low and 21% (29 cases); index 1% high and 3% (34 cases); dielectric constant κ 3% low and 37% (76 cases); Tauc gap 13% low and 23% (31 cases, and 1 with no value). Over amorphous materials of all sorts, they were 1% high and 2% for 50 bond lengths, and 1% high and 13% for 53 coordination numbers. No formation energy or thermal conductivity was compared.", "properties": {"density": {"bar": "met", "least_change_taken_as_resolved": "12%"}, "Young's modulus": {"bar": "missed, with an error in a change of 21% (23% among films), against a bar of 11% and 64% for predicting no change", "least_change_taken_as_resolved": "26%"}, "refractive index": {"bar": "missed, with an error in a change of 4.1% among films, against a bar of 3.5% and 19% for predicting no change", "least_change_taken_as_resolved": "7%"}, "dielectric constant κ": {"bar": "missed, with an error in a change of 37% (45% among films), against a bar of 15% and 90% for predicting no change", "least_change_taken_as_resolved": "57%"}, "Tauc gap": {"bar": "missed, with an error in a change of 23%, against a bar of 9% and 39% for predicting no change", "least_change_taken_as_resolved": "26%"}, "mean bond length": {"bar": "missed, with an error in a change of 2.7% among films, against a bar of 2% and 22% for predicting no change", "least_change_taken_as_resolved": "4%"}, "mean coordination number": {"bar": "missed, with an error in a change of 13% (15% among films), against a bar of 10% and 69% for predicting no change", "least_change_taken_as_resolved": "17%"}}}, "atoms_in_the_cell": {"Ga": 4, "Nb": 3, "O": 71, "Ta": 23}, "density_g_per_cm3": 6.8, "youngs_modulus_gpa": 83.951, "mean_coordination": 5.433, "mean_bond_length_angstrom": 1.943, "formation_energy_ev_per_atom": -2.885, "static_dielectric_constant": 17.225, "refractive_index": 2.057, "tauc_gap_ev": 4.579, "bulk_modulus_gpa": 58.748, "shear_modulus_gpa": 33.266, "electronic_dielectric_constant": 4.06, "hse06_gap_between_levels_at_gamma_ev": 4.413, "failures": [], "structure_from_the_learned_potential": {"cubic_cell_side_angstrom": 11.299, "positions_angstrom": {"Ga": [[2.23, 6.741, 1.935], [5.306, 2.474, 9.982], [2.633, 2.513, 11.115], [4.401, 2.742, 4.112]], "Nb": [[4.543, 11.069, 5.527], [1.714, 2.286, 5.839], [10.309, 8.113, 0.251]], "O": [[10.426, 9.542, 4.235], [3.035, 10.144, 0.265], [4.729, 0.95, 4.116], [5.971, 5.942, 9.687], [10.545, 7.802, 7.612], [5.075, 3.868, 2.866], [10.704, 0.173, 8.947], [10.439, 4.972, 7.052], [9.405, 2.827, 9.184], [6.683, 10.523, 5.441], [5.29, 6.277, 1.032], [7.031, 2.057, 10.393], [0.331, 9.487, 10.626], [0.037, 3.487, 4.64], [4.066, 9.455, 8.768], [6.331, 8.009, 6.86], [3.279, 7.858, 6.484], [2.043, 9.762, 2.998], [2.543, 2.975, 4.166], [3.246, 7.457, 3.257], [2.794, 5.742, 0.547], [10.737, 10.043, 6.687], [10.123, 6.726, 1.635], [3.164, 1.415, 6.291], [4.024, 1.483, 10.698], [5.36, 3.354, 8.405], [9.448, 8.959, 9.79], [8.527, 8.373, 5.554], [2.165, 3.001, 1.495], [6.561, 8.415, 9.652], [5.309, 3.353, 5.548], [3.626, 6.057, 8.635], [8.236, 8.295, 0.546], [1.413, 5.463, 2.979], [7.692, 3.509, 1.369], [0.382, 4.337, 9.156], [0.346, 2.178, 7.253], [6.573, 5.474, 7.132], [8.67, 6.385, 8.695], [3.081, 4.059, 9.979], [5.995, 10.731, 10.518], [1.291, 6.519, 8.263], [6.219, 7.176, 3.757], [7.954, 10.621, 8.605], [1.171, 1.979, 10.172], [5.256, 3.993, 11.298], [8.493, 10.904, 0.45], [2.792, 10.386, 5.518], [3.819, 7.67, 10.409], [0.673, 0.853, 4.996], [4.763, 9.223, 4.725], [10.549, 9.62, 1.592], [9.708, 0.626, 3.267], [0.618, 0.359, 1.303], [1.088, 7.97, 1.159], [8.286, 3.775, 5.99], [8.981, 4.596, 3.532], [2.24, 3.966, 6.834], [10.168, 6.411, 5.01], [5.353, 0.225, 7.201], [1.04, 8.032, 5.135], [10.871, 6.8, 10.357], [5.494, 8.856, 0.994], [9.848, 1.76, 0.365], [1.477, 9.133, 8.358], [9.166, 4.701, 11.084], [7.424, 9.189, 3.118], [10.799, 3.805, 1.886], [7.328, 1.95, 7.482], [7.557, 6.006, 1.859], [8.9, 0.534, 6.0]], "Ta": [[7.296, 0.178, 7.08], [6.89, 6.882, 8.375], [4.233, 5.72, 10.647], [1.113, 3.706, 2.849], [11.097, 2.026, 8.987], [9.798, 4.53, 5.232], [6.781, 7.896, 1.977], [2.978, 7.975, 8.269], [2.752, 8.642, 4.616], [10.365, 11.217, 5.043], [6.705, 8.545, 5.007], [10.99, 9.604, 8.718], [8.572, 2.878, 10.914], [10.457, 8.174, 5.619], [10.572, 6.04, 8.567], [2.112, 4.776, 8.466], [4.56, 9.477, 10.667], [10.007, 0.176, 1.499], [6.474, 3.615, 6.908], [6.102, 4.618, 1.573], [9.323, 5.059, 1.705], [1.418, 9.891, 1.275], [7.676, 9.816, 10.374]]}}, "structure_relaxed_by_dft": {"cubic_cell_side_angstrom": 11.266, "positions_angstrom": {"Ga": [[2.205, 6.73, 1.936], [5.298, 2.433, 9.959], [2.642, 2.467, 11.101], [4.382, 2.706, 4.081]], "Nb": [[4.494, 11.035, 5.547], [1.687, 2.269, 5.844], [10.306, 8.123, 0.258]], "O": [[10.377, 9.495, 4.211], [3.041, 10.095, 0.28], [4.662, 0.901, 4.096], [5.97, 5.927, 9.676], [10.502, 7.767, 7.615], [5.098, 3.834, 2.859], [10.634, 0.18, 8.919], [10.455, 4.973, 7.02], [9.343, 2.944, 9.079], [6.619, 10.51, 5.422], [5.29, 6.264, 1.03], [7.036, 2.041, 10.334], [0.307, 9.502, 10.617], [0.042, 3.458, 4.627], [4.017, 9.49, 8.714], [6.264, 8.017, 6.86], [3.263, 7.786, 6.491], [2.048, 9.718, 3.027], [2.535, 2.96, 4.167], [3.238, 7.407, 3.264], [2.774, 5.767, 0.516], [10.678, 10.015, 6.667], [10.135, 6.721, 1.65], [3.142, 1.376, 6.284], [4.035, 1.418, 10.696], [5.331, 3.358, 8.396], [9.414, 8.928, 9.765], [8.471, 8.37, 5.583], [2.214, 3.01, 1.505], [6.506, 8.413, 9.622], [5.304, 3.271, 5.534], [3.618, 6.003, 8.616], [8.23, 8.29, 0.548], [1.366, 5.449, 2.967], [7.718, 3.5, 1.331], [0.364, 4.309, 9.173], [0.35, 2.161, 7.288], [6.522, 5.472, 7.105], [8.633, 6.345, 8.674], [3.086, 4.013, 9.962], [5.991, 10.756, 10.442], [1.287, 6.483, 8.279], [6.188, 7.138, 3.748], [7.942, 10.557, 8.57], [1.223, 1.939, 10.105], [5.253, 3.973, 11.266], [8.483, 10.916, 0.426], [2.743, 10.319, 5.543], [3.83, 7.666, 10.316], [0.665, 0.84, 4.99], [4.722, 9.184, 4.735], [10.528, 9.646, 1.624], [9.707, 0.671, 3.223], [0.666, 0.41, 1.297], [1.081, 7.974, 1.147], [8.259, 3.771, 5.995], [8.969, 4.548, 3.508], [2.227, 3.953, 6.803], [10.084, 6.395, 4.979], [5.323, 0.238, 7.217], [1.015, 7.974, 5.155], [10.86, 6.805, 10.341], [5.525, 8.861, 0.945], [9.929, 1.746, 0.146], [1.459, 9.105, 8.356], [9.178, 4.733, 11.034], [7.381, 9.166, 3.121], [10.777, 3.741, 1.845], [7.316, 1.947, 7.506], [7.566, 6.0, 1.833], [8.841, 0.542, 5.944]], "Ta": [[7.266, 0.177, 7.066], [6.857, 6.875, 8.345], [4.221, 5.686, 10.605], [1.117, 3.68, 2.847], [11.028, 2.037, 9.022], [9.774, 4.511, 5.221], [6.753, 7.865, 1.963], [2.959, 7.938, 8.286], [2.738, 8.577, 4.65], [10.309, 11.184, 4.996], [6.656, 8.53, 4.99], [10.936, 9.583, 8.669], [8.57, 2.892, 10.83], [10.403, 8.146, 5.622], [10.534, 5.991, 8.581], [2.102, 4.733, 8.454], [4.562, 9.497, 10.579], [10.018, 0.222, 1.451], [6.449, 3.6, 6.896], [6.117, 4.602, 1.568], [9.34, 5.05, 1.69], [1.437, 9.891, 1.3], [7.653, 9.785, 10.357]]}}, "run_times": ["melt and quench on the learned potential PET-MAD-S 1.6 (with VASP's single points, to correct its pressure), 6 runs (101 to 102 atoms): 7,483 to 10,038 s each on 4 vCPUs (AMD EPYC).", "r²SCAN+rVV10 relaxation in VASP, 6 runs (101 to 102 atoms): 703 to 3,863 s each on 16 vCPUs (AMD EPYC, Intel Xeon).", "r²SCAN response to a field in VASP, 4 runs (101 atoms): 1,977 to 4,253 s each on 16 vCPUs (AMD EPYC, Intel Xeon).", "r²SCAN+rVV10 force constants in VASP, 4 runs (101 atoms): 885 to 1,668 s each on 16 vCPUs (AMD EPYC, Intel Xeon).", "r²SCAN+rVV10 elastic constants in VASP, 6 runs (101 to 102 atoms): 2,184 to 3,249 s each on 16 vCPUs (AMD EPYC, Intel Xeon).", "HSE06 levels in VASP, 4 runs (101 atoms): 422 to 456 s each on 16 vCPUs (AMD EPYC, Intel Xeon).", "r²SCAN optical spectrum in VASP, 4 runs (101 atoms): 630 to 1,025 s each on 16 vCPUs (AMD EPYC, Intel Xeon)."]}